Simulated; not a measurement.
{"formula": "AsS", "space_group": "Pbcn", "property": "point defect", "of": {"defect": "F on S's site", "site": ["S", "8d", 0.1339, 0.1153, 0.4487]}, "method": {"name": "DD-RSH-CAM supercell at one k-point, with the atoms held where r²SCAN+rVV10 left them after a search in PBEsol, and corrected for its size", "program": "VASP 6.6.1, with our DFT code for the band gap and the permittivities, and pydefect 0.10.1 for the correction", "known_error": "Seventeen donors' levels were 0.19 eV from measured ones on average, but the six deeper than 0.1 eV were 0.4 off and the worst 1.7."}, "notes": ["Charges from +1 to −1 were calculated, in a supercell of 128 atoms whose images lie 12.8 Å apart. There, at one mean-value k-point, away from Γ, VASP relaxed 14 defect structures with PBEsol, and then, with r²SCAN+rVV10, the best at each charge that the defect held. A relaxation stops, often at its first step in the second functional, once it is predicted to gain under 4 meV more in the first or 8 meV in the second, and that gain is counted. One that runs out of steps may have up to 50 meV left. The size correction (after Kumagai and Oba) uses a static permittivity of 8.9 to 16.7 by axis. Of three sites it is on the one that is lowest at a charge of +1, by 0.00 and 0.28 eV in PBEsol. Its other charges were started only there, and on another site its levels may differ. Of the four sites that S has, only three were calculated.", "Only the nearest neighbours are listed, so longer bonds may be left out."], "caution": "Some of these results are doubtful; see the notes after them.", "structure": {"cell": {"a": 7.481, "b": 10.343, "c": 18.463}, "sites": [["As", "8d", 0.1215, 0.1419, 0.202], ["As", "8d", 0.1283, 0.3723, 0.7936], ["As", "8d", 0.13, 0.0904, 0.9069], ["As", "8d", 0.1363, 0.393, 0.0338], ["S", "8d", 0.1124, 0.3903, 0.5431], ["S", "8d", 0.1161, 0.0672, 0.666], ["S", "8d", 0.1339, 0.1153, 0.4487], ["S", "8d", 0.1354, 0.4175, 0.3257]], "relaxed_in": "r²SCAN+rVV10", "starting_structure": "a calculated one from the Open Quantum Materials Database"}, "values": {"host_band_gap_eV": 1.27, "stable_charges": [1, -1], "transition_levels": [{"charges": "+1/-1", "above_valence_band_eV": 0.79, "below_conduction_band_eV": 0.48}]}, "ground_state": {"method": "r²SCAN+rVV10", "program": "our DFT code", "energy_above_hull_meV_per_atom": 24, "magnetic_order": "none"}, "notes_on_the_results": {"notes": ["VASP then ran DD-RSH-CAM on two of the defect's structures and on the perfect cell, with the atoms held. Those are the states that were stable in r²SCAN or might become so, and the hybrid hasn't tested any other charge. The valence-band top is the perfect cell's highest level, moved by r²SCAN's step from its k-point to the true top, and the gap of 1.3 eV is DD-RSH-CAM's by our DFT code. DD-RSH-CAM's share of exact exchange falls from 100% at short range to 11% at long range, which is the inverse of the crystal's electronic permittivity, and is half way between at 0.4 Å.", "As the Fermi level rises through the gap, the defect's charge goes from +1 to −1. (+1/−1) lies 0.79 eV above the valence-band top and 0.48 eV below the conduction-band bottom. It takes more than one electron at once (negative U), and there the charge 0 lies 0.45 eV higher by a hydrogen-like estimate.", "Counting from the valence-band top, the study from r²SCAN+rVV10's energies, in HSE06's gap of 1.2 eV, has (+1/−1) at 0.66 eV. That puts (+1/−1) 0.55 eV below HSE06's conduction-band bottom.", "At a charge of +1, it has 1 As at 1.80 Å, where S had 2 As at 2.26 to 2.33 Å (of which 1 As is now 3.19 Å away), and lies 0.6 Å off the site. At a charge of −1, it has 1 As at 1.91 Å, where S had 2 As at 2.26 to 2.33 Å (of which 1 As is now 3.15 Å away), and lies 0.9 Å off the site, and one As atom has moved 1.3 Å towards the defect's site.", "At a charge of +1, DD-RSH-CAM leaves a force of 0.9 eV/Å, net of any in the perfect cell, on an atom, so that state might gain up to some tenths of an eV by relaxing.", "The remaining notes are on the crystal's structure and ground state.", "The crystal lies 24 meV per atom above another structure of this formula, a measured one (COD 4102905) in space group P2_1/c, made of separate As₄S₄ molecules.", "At its size, the gap in r²SCAN+rVV10 is typically 20 to 40% too narrow, by our tests, and can be under half the real one."]}, "run_times": {"this_property": ["Our DFT code, r²SCAN DFPT permittivity and Born charges with their ground state (64 atoms, 30 k-points, further k-points of its own for the field's response): 7.3 min on 16 vCPUs (AMD EPYC).", "Our DFT code, RPA@r²SCAN dielectric matrix at one q-point with its ground state (64 atoms, 2 k-points, 5,959 empty bands, 100 eV screening cutoff): 26 min on 16 vCPUs (AMD EPYC).", "Our DFT code, DD-RSH-CAM single point (64 atoms, 4 k-points): 7.8 min on 32 vCPUs (AMD EPYC).", "Our DFT code, DD-RSH-CAM's screened stand-in single point with band energies (64 atoms, 4 k-points, bands at 1 k-point): 7.1 min on 32 vCPUs (AMD EPYC).", "Our DFT code, r²SCAN single point, 2 runs (64 atoms): 16 s (8 k-points) and 33 s (30 k-points) on 16 vCPUs (AMD EPYC).", "Our DFT code, r²SCAN single point with band energies, 5 runs (64 atoms): from 25 s (24 k-points, bands at 4 k-points) to 57 s (24 k-points, bands at 36 k-points) on 16 vCPUs (AMD EPYC), summing to 2.8 min.", "Our DFT code, HSE06 single point with band energies (64 atoms, 4 k-points, bands at 1 k-point): 9.2 min on 32 vCPUs (AMD EPYC).", "Our DFT code, r²SCAN DFPT Γ-point phonons, permittivity and Born charges with their ground state (64 atoms, 30 k-points, further k-points of its own for the field's response): 17 min on 16 vCPUs (AMD EPYC).", "pydefect, finite-size charge corrections, 15 runs: 2 to 5 s each on 4 vCPUs (AMD EPYC), summing to 51 s.", "Its runs, timed or not, include those on the perfect crystal, and the semilocal search for the defect's structures."]}}